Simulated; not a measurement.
{"formula": "SrZn2Cl6", "space_group": "C2/c", "property": "refractive index and optical absorption", "method": {"name": "r²SCAN+rVV10 by independent particles, moved to HSE06's gap, without excitons, local fields, phonons or spin–orbit coupling", "program": "dft", "known_error": "In our tests on 54 crystals with direct gaps over 1.2 eV, it missed the refractive index measured below the gap by 3% on average, while Abbe numbers were about a quarter too high, and absorption near the edge was often only half the measured."}, "notes": ["The onsets rest on HSE06's gap, which is too narrow in such halides, and leave out excitons, which lower a real edge and so take back part of that error. In our tests on five, that gap lay from 1.5 eV under the measured edge of absorption to 0.3 above it.", "The remaining notes are on the crystal's structure and ground state.", "The gap of a halide in r²SCAN+rVV10 is typically 25 to 35% too narrow, by our tests."], "caution": "The crystal's structure or ground state is in some doubt; see the notes after the results.", "structure": {"cell": {"a": 13.235, "b": 10.914, "c": 6.802, "beta": 109.98}, "sites": [["Sr", "4e", 0, 0.1617, 0.25], ["Zn", "8f", 0.1968, 0.4293, 0.2148], ["Cl", "8f", 0.1232, 0.0533, 0.6544], ["Cl", "8f", 0.1208, 0.2715, 0.0167], ["Cl", "8f", 0.1398, 0.4001, 0.4998]], "relaxed_in": "r²SCAN+rVV10", "starting_structure": "a calculated one from the Alexandria database"}, "values": {"refractive_index_at_long_wavelengths": 1.73, "electronic_permittivity": 3.0, "refractive_index_at_589_nm": 1.76, "refractive_index_at_589_nm_by_polarisation": {"at 4° from a": 1.75, "along b": 1.75, "nearly perpendicular to the ab plane": 1.77}, "birefringence_at_long_wavelengths": 0.016, "birefringence_at_589_nm": 0.017, "abbe_number": 43, "onset_of_direct_absorption_at_1_per_μm_eV": 5.73, "onset_above_band_gap_eV": 0.12, "onset_of_direct_absorption_at_10_per_μm_eV": 6.48, "direct_absorption_at_589_nm_per_μm": 0, "efficiency_of_an_ideal_solar_cell_0.5_μm_thick_by_direct_absorption_percent": 0.0}, "ground_state": {"method": "r²SCAN+rVV10", "program": "dft", "energy_above_hull_meV_per_atom": 49, "magnetic_order": "none"}, "notes_on_the_results": {"notes": ["Every transition is moved up by 0.92 eV, which makes the least direct gap 5.70 eV, as in HSE06. The band gap in HSE06 is 5.61 eV, and without phonons nothing is absorbed between the two.", "The transition across r²SCAN+rVV10's least direct gap, at Γ, is allowed: its Kane energy 2|p|²/m is 3.47 eV, as a mean over polarisations. That is summed over the 2 transitions within about 0.03 eV of the lowest. Another strong transition lies only 0.10 eV higher, and isn't counted.", "Some polarisation reaches 1 per μm at 5.71 eV, and at 5.81 eV all of them do, a spread of 0.10 eV. The first polarisation lies at 14° from a and the last at 37° from c, 87° apart.", "Up to 13 eV, the mean ε₂, smoothed by 0.1 eV, has peaks of 4.7 at 9.5 eV and 3.9 at 12.1 eV.", "The remaining notes are on the crystal's structure and ground state.", "The crystal's relaxation moved far from the starting structure."]}, "run_times": {"this_property": ["HSE06 single point with band energies (18 atoms, 12 k-points, bands at 3 k-points): 21 s on 16 vCPUs (Intel Xeon).", "r²SCAN+rVV10 single point with independent-particle optics (18 atoms, 36 k-points, 170 bands, k·p interpolation between the k-points): 2.1 min on 4 vCPUs (Intel Xeon).", "r²SCAN+rVV10 single point with independent-particle optics (18 atoms, 36 k-points, 1 k-point for the optics, 57 empty bands): 48 s on 4 vCPUs (Intel Xeon).", "Together these used 17 vCPU-minutes."]}}